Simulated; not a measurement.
{"formula": "YMnO3", "space_group": "P6_3cm", "property": "relaxed structure and ground state", "method": {"name": "r²SCAN+rVV10", "program": "dft", "in_general": "The crystal is relaxed with density functional theory in a plane-wave PAW code, using r²SCAN+rVV10, with spin. That is r²SCAN, a meta-GGA functional, with the nonlocal rVV10 term for dispersion forces. DFT starts from a learned potential's guess (PET-MAD or PET-OMat) where that lies near the starting structure, and from the starting structure too where the guess goes far. A few collinear magnetic orders are tried wherever a moment survives, and the relaxation keeps the starting symmetry unless such an order lowers it. All this is at 0 K, for perfectly ordered crystals, without zero-point energy, spin–orbit coupling or a Hubbard U."}, "values": {"volume_Å3_per_atom": 12.25, "density_g_per_cm3": 5.2, "formation_energy_eV_per_atom": -3.087, "cohesive_energy_eV_per_atom": 6.36, "band_gap_eV": 0.98, "least_direct_gap_eV": 0.98, "magnetic_order": "ferrimagnetic", "net_spin_moment_μB_per_formula_unit": 1.33, "largest_atomic_spin_moment_μB": 3.16}, "structure": {"cell": {"a": 6.093, "c": 11.431}, "sites": [["Y", "2a", 0, 0, 0], ["Y", "4b", "1/3", "2/3", 0.0453], ["Mn", "6c", 0.3339, 0, 0.2763], ["O", "2a", 0, 0, 0.2988], ["O", "4b", "1/3", "2/3", 0.2577], ["O", "6c", 0.3055, 0, 0.1137], ["O", "6c", 0.3606, 0, 0.4388]], "relaxed_in": "r²SCAN+rVV10", "starting_structure": "a measured one from the Crystallography Open Database", "before_relaxation": {"space_group": "P6_3cm", "cell": {"a": 6.139, "c": 11.407}, "sites": [["Y", "2a", 0, 0, 0], ["Y", "4b", "1/3", "2/3", 0.0408], ["Mn", "6c", 0.3352, 0, 0.2743], ["O", "2a", 0, 0, 0.2961], ["O", "4b", "1/3", "2/3", 0.2557], ["O", "6c", 0.3083, 0, 0.1116], ["O", "6c", 0.3587, 0, 0.4371]]}}, "measured": ["Measured at 293 K: a = 6.139 Å and c = 11.407 Å (Acta Crystallographica C, 2001; COD 2011820). The relaxed volume is 1.3% smaller. In the measured cell, the relaxed fractional coordinates put every atom within 0.03 Å of its measured place."], "notes_on_the_results": {"notes": ["Relaxed YMnO₃: space group P6_3cm, 30 atoms in the primitive cell, 12.25 Å³ per atom, 5.20 g/cm³", "Neighbours: Y1 and Y2 have 7 O at 2.26 to 2.43 Å. Mn has 5 O at 1.86 to 2.05 Å [MnO₅ trigonal bipyramid]. O1 and O2 have 3 Mn at 2.04 to 2.05 Å and 1 Y at 2.30 to 2.43 Å. O3 and O4 have 1 Mn at 1.86 to 1.87 Å and 3 Y at 2.26 to 2.31 Å. The shortest Y–Mn distance is 3.27 Å, Mn–Mn 3.51 Å and Y–Y 3.52 Å.", "Formation energy: −3.087 eV per atom, from hcp Y (space group P6_3/mmc, ferromagnetic in r²SCAN+rVV10, unlike the real metal; the moments lower it by about 40 meV per atom), antiferromagnetic δ-Mn (space group Im-3m, lower in r²SCAN+rVV10 than its usual form) and O₂ molecules.", "Magnetism: undecided, since the lowest states are too close to rank with confidence. One has opposed spins and no net moment, and the results here are for another, which is ferrimagnetic, with a net moment of 1.33 μB per formula unit (μ₀M = 0.254 T). Spins are opposed in 2/3 of the Mn–Mn pairs at 3.52 Å. The moments within atomic spheres, whose radii are about 0.4 of each atom's shortest bond and so grow with it, are Mn 3.16 and −3.09 μB.", "This is the lowest state found from 13 collinear starts. On the structure relaxed from parallel spins, rougher runs with fewer k-points give the states these energies in meV per Mn, by the share of Mn–Mn pairs that are opposed: this order (2/3 at 3.53 Å and 4/9 at 6.06 Å), −41; 2/3 at 3.53 Å and 5/9 at 6.06 Å, −41; 2/3 at 3.53 Å and 2/3 at 6.06 Å, −39; 4/9 at 3.53 Å and 2/9 at 6.06 Å, −23; parallel, 0. With each relaxed and with the full k-points, this state lies 44 meV per Mn below parallel spins. The list leaves out further states, from −23 up. In the list, the state at 0 is a metal.", "Band gap (r²SCAN+rVV10): 0.98 eV, direct, at Γ. Both edges belong to the majority spin."], "on_the_method": {"caveats": ["Its ground state is ferrimagnetic by opposed spins, unequal in size or number, on sites that are all alike in the starting structure."]}}, "run_times": {"this_calculation": ["r²SCAN+rVV10 single point (30 atoms, 32 k-points, spin-polarised): 40 s on 4 vCPUs (AMD EPYC).", "r²SCAN+rVV10 single point, 20 runs (spin-polarised): from 12 s (30 atoms, 108 k-points, light settings) to 1.8 min (30 atoms, 144 k-points) on 16 vCPUs, summing to 16 min.", "r²SCAN+rVV10 relaxation, 4 runs (spin-polarised): from 32 s (30 atoms, 144 k-points, 5 steps) to 96 s (60 atoms, 24 k-points, 6 steps) on 16 vCPUs, summing to 4.2 min.", "r²SCAN+rVV10 single point with band energies, 2 runs (30 atoms, 144 k-points, spin-polarised): 79 s (bands at 14 k-points) and 2.3 min (bands at 107 k-points) on 16 vCPUs (Intel Xeon).", "Together these used 6.3 vCPU-hours."]}}